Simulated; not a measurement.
{"formula": "Bi12GeO20", "space_group": "I23", "property": "an insulator's gap by self-consistent GW, with excitons in the screening", "method": {"name": "QSGW with the vertex, starting from the crystal as relaxed in r²SCAN", "program": "VASP 6.6.1; our DFT code", "as_run": ["QSGW with the vertex, by VASP on top of our DFT code's G₀W₀, on the structure that r²SCAN relaxed in our DFT code, without spin–orbit coupling or phonons. Starting from HSE06, the levels and orbitals are iterated in both G and the screening, first plainly and then with the attraction between electrons and holes in the screening."], "by_quantity": ["band gap, least direct gap: QSGW with the vertex"], "in_general": "Quasiparticle self-consistent GW, with a vertex that adds the attraction between electrons and holes to its screening, and so removes most of plain QSGW's excess. A like method missed measured gaps by 0.3 eV on average over 101 crystals (Großmann and colleagues, 2025). Spin–orbit coupling and phonons, which both narrow gaps, are left out. Our DFT code calculates the first step and VASP the further cycles. Our own scripts extrapolate the first step in plane waves and k-points, add the cycles' change, corrected for their coarse mesh, and interpolate onto denser bands.", "caveats": ["The vertex's step is from 2 k-points, with 97 filled bands and 51 empty ones. The numerical error is about ±0.30 eV, its largest part from the vertex's bands and cycles."]}, "notes": ["QSGW with the vertex, by VASP on top of our DFT code's G₀W₀, on the structure that r²SCAN relaxed in our DFT code, without spin–orbit coupling or phonons. Starting from HSE06, the levels and orbitals are iterated in both G and the screening, first plainly and then with the attraction between electrons and holes in the screening.", "The attraction between electrons and holes makes the electrons screen more strongly, and that is what narrows the gap.", "Spin–orbit coupling on Bi can narrow the gap by tenths of an eV or more where its p or d states form a band edge, above all a degenerate one."], "structure": {"cell": {"a": 10.191}, "sites": [["Bi", "24f", 0.0165, 0.1762, 0.6813], ["Ge", "2a", 0, 0, 0], ["O", "8c", 0.1003, 0.1003, 0.1003], ["O", "8c", 0.3049, 0.3049, 0.3049], ["O", "24f", 0.0127, 0.3663, 0.2515]], "relaxed_in": "r²SCAN", "starting_structure": "a measured one from the Crystallography Open Database"}, "values": {"band_gap_by_QSGW_with_the_vertex_in_eV": 4.49, "least_direct_gap_by_QSGW_with_the_vertex_in_eV": 4.83}, "notes_on_the_results": {"notes": ["Band gap by QSGW with the vertex: 4.49 eV, indirect, from Γ to H. The least direct gap is 4.83 eV, at a point near k = (0.6, 0, 0). Here k is in the reciprocal axes of the conventional cell.", "Between the two edge states HSE06 gives a gap of 3.62 eV, one step of GW from it gives 4.15, QSGW gives 4.79 and QSGW with the vertex gives 4.49."], "on_the_method": {"uncertainty_of_the_calculation": {"band gap": "0.3 eV"}}}, "run_times": {"this_calculation": ["Our DFT code, G₀W₀@HSE06 quasiparticle energies with their ground state (33 atoms, 2×2×2 k-mesh, 1,359 bands, 100 eV screening cutoff): 18 min on 16 vCPUs (AMD EPYC).", "Our DFT code, G₀W₀@HSE06 quasiparticle energies with their ground state (33 atoms, 16 k-points, 1,359 bands, 100 eV screening cutoff): 15 min on 60 vCPUs (AMD EPYC).", "Our DFT code, G₀W₀@r²SCAN quasiparticle energies with their ground state (33 atoms, 1 k-point, 1,359 bands, 100 eV screening cutoff): 2.8 min on 4 vCPUs (AMD EPYC).", "Our DFT code, G₀W₀@r²SCAN quasiparticle energies with their ground state, 2 runs (33 atoms, 1 k-point): 2.9 min (1,498 bands, 105 eV screening cutoff) and 8.8 min (2,752 bands, 165 eV screening cutoff) on 16 vCPUs (AMD EPYC).", "Our DFT code, G₀W₀@r²SCAN quasiparticle energies with their ground state (33 atoms, 1 k-point, 5,243 bands, 260 eV screening cutoff): 9.6 min on 60 vCPUs (Intel Xeon).", "Our DFT code, r²SCAN single point with band energies (33 atoms, 3×3×3 k-mesh, bands at 1 k-point): 31 s on 4 vCPUs (AMD EPYC)."]}}